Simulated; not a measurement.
{"formula": "SrAu2Zn", "space_group": "R-3m", "property": "orbital make-up of the electronic states", "method": {"name": "r²SCAN, with Löwdin's projections of the states", "program": "our DFT code", "known_error": "In our tests on 61 crystals, our DFT code and VASP agreed within 0.05 eV on a centre and 1 point on a share nine times in ten, but another choice of orbitals often changes a share by 10 to 60% of itself, and typically moves a centre by 0.1 eV, or by 0.3 for an early metal's d and 0.7 for a metal's p."}, "notes": ["Our DFT code projects the states on free atoms' orbitals, made orthogonal by Löwdin's method, and our own script averages over energy, so counts and shares are approximate.", "A shell's centre is the mean energy of the middle 80% of its filled states, over all its element's atoms, and its marks are the means around their 10% and 90% points. Its count includes its share of the bonds, so a formally empty shell has one too.", "In our tests against measurement (in arXiv:1505.05245 and arXiv:2007.11150), r²SCAN put the d states of Zn and Cd 1.6 to 3.2 eV too high.", "Energies are from the Fermi level, and states are counted down to −12 eV, or −17 for Zn 3d. A shell may have gaps between its marks, so its centre is a mean and needn't be a level. Weight in a distant band can pull a mark far out, and the centre too.", "Densities of states are of both spins, and are converged to about 5%, except beside narrow peaks and in dips. Those at the Fermi level are averaged over about 0.1 eV, so beside a steep edge they take in its tail.", "The empty d shell of Sr is projected on for the shares, and not for the counts.", "The d shell of Sr is wide enough to take in part of the neighbours' states, so its weight at the Fermi level can be too high.", "These states are calculated without spin–orbit coupling, which would split Au 5d."], "caution": "Some of these results are doubtful; see the notes after them.", "values": {"filled_shells": {"Au 5d": {"electrons_per_atom": 9.8, "centre_eV": -4.83, "lower_mark_eV": -6.2, "upper_mark_eV": -3.7}, "Zn 3d": {"electrons_per_atom": 10.0, "centre_eV": -7.7, "lower_mark_eV": -8.0, "upper_mark_eV": -6.8}}, "states_at_the_fermi_level_per_eV_per_atom": 0.36, "mean_states_per_eV_per_atom_in_ranges_from_the_fermi_level": {"−1.5 to 0 eV": 0.28, "−0.3 to 0 eV": 0.31, "0 to 0.3 eV": 0.44, "0 to 1.5 eV": 0.5}, "shares_at_the_fermi_level_percent": {"Sr 4d": 27, "Au 5d": 6, "the rest": 66}, "states_at_the_fermi_level_per_eV_per_atom_of_its_element": {"Sr 4d": 0.39, "Au 5d": 0.046, "Zn 3d": 0.005}}, "structure": {"cell": {"a": 4.519, "c": 15.886}, "sites": [["Sr", "3a", 0, 0, 0], ["Au", "6c", 0, 0, 0.2059], ["Zn", "3b", 0, 0, 0.5]], "relaxed_in": "r²SCAN", "starting_structure": "a calculated one from the Alexandria database"}, "ground_state": {"method": "r²SCAN", "program": "our DFT code", "energy_above_hull_meV_per_atom": 35, "magnetic_order": "none"}, "notes_on_the_results": {"notes": ["Within 1.5 eV of the Fermi level the density of states, per eV and atom and averaged over about 0.1 eV, is highest (0.64) at +1.10 eV. Within 1.5 eV of the Fermi level it is lowest (0.24) at −0.70 eV.", "The rest of the states lies in shells that aren't named, such as most elements' outer s, or in no orbital, as between the atoms. At the Fermi level it is so large that the named shells are a poor description. Most metals' empty p shells aren't projected on, so their neighbours' counts and shares take in part of that weight.", "The remaining notes are on the crystal's structure and ground state.", "Another structure of this formula, one from Alexandria in space group Pnma, lies 9 meV per atom below the crystal."]}, "run_times": {"this_property": ["Our DFT code, r²SCAN single point with density of states, 2 runs (4 atoms, 9×9×9 k-mesh, 17×17×17 k-mesh for the density of states): 26 s each on 4 vCPUs (AMD EPYC).", "Of these, the runs added for the analysis of the shells (methods run: r²SCAN) used 1.7 vCPU-minutes.", "Of these, the runs added for the analysis of the Fermi level (methods run: r²SCAN) used 1.7 vCPU-minutes.", "A calculation may also rest on runs that weren't added for it."]}}